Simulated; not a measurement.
{"formula": "Y3Mg2AgAu2In", "space_group": "Amm2", "property": "relaxed structure and formation energy", "method": {"name": "r²SCAN", "program": "our DFT code", "known_error": "On alloys and other crystals with few anions or none in our tests, it missed measured formation enthalpies by 0.05 eV per atom and volumes by 1.5% on average. Its competing phases and elements may have used any of our builds. Put on one zero, their energies agreed within 0.13 meV per atom in nine of ten, but about one magnetic run in fifty ended in another state."}, "notes": ["A learned potential took the relaxation's first steps, and DFT finished it. No distortion of lower symmetry was looked for, except any that an order of spins or orbitals brings, so the crystal may be unstable against one.", "The values with spin–orbit coupling rest on a further run, with no atom moved. All the others leave it out. In our tests on six compounds, our DFT code and VASP differed by 0.01 eV per atom on average in the coupling's effect on the formation energy.", "The hull is built from a list of measured and predicted phases of these elements, in the same method. Most of those were relaxed by a learned potential and then loosely by DFT, which in a few left the potential's cell as it was.", "In our tests the cohesive energies of 22 transition metals missed by 0.4 eV per atom on average, and a compound carries its elements' errors in proportion.", "The states at the Fermi level are averaged over about 0.1 eV.", "A label such as Y1 counts that element's sites, in the structure's order.", "Our list of phases has no other structure of this formula, so none was compared."], "values": {"formation_energy_eV_per_atom": -0.666, "energy_above_hull_meV_per_atom": 0, "cohesive_energy_eV_per_atom": 3.77, "band_gap_eV": 0.0, "states_at_fermi_level_per_eV_per_atom": 0.63, "unenhanced_sommerfeld_coefficient_mJ_per_K2_per_mol_of_atoms": 1.49, "density_g_per_cm3": 7.53, "volume_Å3_per_atom": 22.83, "magnetic_order": "none", "formation_energy_with_spin_orbit_eV_per_atom": -0.689, "band_gap_with_spin_orbit_eV": 0.0, "states_at_fermi_level_with_spin_orbit_per_eV_per_atom": 0.58, "dimensions_of_bonding": 3, "is_polar": true, "nearest_neighbours_Å": {"Mg–Ag": 2.75, "Ag–In": 2.84, "Mg–Au": 2.91, "Y–Au": 3.03}, "neighbours": {"Y1": "4 Au at 3.07 Å, 1 Ag at 3.17 Å, 2 In at 3.24 Å and 4 Mg at 3.45 Å", "Y2": "4 Au (2 at 3.03 and 2 at 3.08 Å), 1 Ag at 3.21 Å, 4 Mg (2 at 3.27 and 2 at 3.44 Å) and 2 In at 3.39 Å", "Mg": "2 Ag at 2.75 Å, 2 Au at 2.91 Å, 6 Y (2 at 3.27, 2 at 3.44 and 2 at 3.45 Å), 1 Mg at 3.32 Å and 1 In at 3.35 Å", "Ag": "4 Mg at 2.75 Å, 2 In at 2.84 Å and 3 Y (1 at 3.17 and 2 at 3.21 Å)", "Au": "2 Mg at 2.91 Å, 1 In at 3.00 Å and 6 Y (2 at 3.03, 2 at 3.07 and 2 at 3.08 Å)", "In": "2 Ag at 2.84 Å, 2 Au at 3.00 Å, 6 Y (2 at 3.24 and 4 at 3.39 Å) and 2 Mg at 3.35 Å"}, "shortest_distances_of_other_pairs_Å": {"Y–Y": 3.96, "Ag–Ag": 3.99, "Au–Au": 3.99, "In–In": 3.99}, "lowest_mixture_of_other_formulas": [{"formula": "YMgAu", "space_group": "P-62m", "share_of_atoms": 0.667, "formation_energy_eV_per_atom": -0.738, "structure_is_from": "the Materials Project"}, {"formula": "YAgIn", "space_group": "P-62m", "share_of_atoms": 0.333, "formation_energy_eV_per_atom": -0.513, "structure_is_by_analogy": true}], "energy_above_that_mixture_meV_per_atom": -4}, "structure": {"cell": {"a": 3.994, "b": 13.287, "c": 7.742}, "sites": [["Y", "2a", 0, 0, 0], ["Y", "4d", 0, 0.2051, 0.3719], ["Mg", "4e", 0.5, 0.125, 0.7066], ["Ag", "2a", 0, 0, 0.5902], ["Au", "4e", 0.5, 0.1699, 0.0745], ["In", "2b", 0.5, 0, 0.3303]], "relaxed_in": "r²SCAN", "before_relaxation": {"source": "a calculated one from the Open Quantum Materials Database", "space_group": "Amm2", "cell": {"a": 4.017, "b": 13.324, "c": 7.79}, "sites": [["Y", "2a", 0, 0, 0], ["Y", "4d", 0, 0.2035, 0.3747], ["Mg", "4e", 0.5, 0.1262, 0.7097], ["Ag", "2a", 0, 0, 0.5936], ["Au", "4e", 0.5, 0.1703, 0.0759], ["In", "2b", 0.5, 0, 0.3308]]}}, "notes_on_the_results": {"notes": ["The formation energy is relative to hcp Y (ferromagnetic in r²SCAN, unlike the real metal; the moments lower that metal by about 40 meV per Y atom), hcp Mg, fcc Ag, fcc Au and tetragonal In.", "No lower state came from starting with parallel or opposed spins."]}, "run_times": {"relaxation_and_ground_state": ["The learned potential PET-MAD, first guess at the structure, which DFT may not use (9 atoms): 16 s on 4 vCPUs (Intel Xeon).", "Our DFT code, r²SCAN single point, 10 runs (9 atoms): from 14 s (168 k-points, light settings) to 36 s (150 k-points, spin-polarised, light settings) on 4 vCPUs (AMD EPYC), summing to 4.2 min.", "Our DFT code, r²SCAN single point, 4 runs (18 atoms, spin-polarised, light settings): from 14 s (75 k-points) to 20 s (90 k-points) on 16 vCPUs (AMD EPYC), summing to 72 s.", "Our DFT code, r²SCAN relaxation, 2 runs (9 atoms, 6 steps): 16 s (180 k-points) and 32 s (480 k-points) on 16 vCPUs (AMD EPYC).", "Our DFT code, r²SCAN single point with band energies (9 atoms, 224 k-points, bands at 205 k-points): 17 s on 16 vCPUs (AMD EPYC).", "Our DFT code, r²SCAN single point with density of states (9 atoms, 96 k-points, 768-point k-mesh for the density of states): 12 s on 16 vCPUs (AMD EPYC).", "Our DFT code, r²SCAN+SOC single point with density of states (9 atoms, 96 k-points, 768-point k-mesh for the density of states): 37 s on 16 vCPUs (AMD EPYC).", "Together these used 68 vCPU-minutes."]}}